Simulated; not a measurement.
{"property": "adsorption energy", "adsorbate": "W(CO)6", "adsorbate_name": "hexacarbonyltungsten", "adsorbate_formula": "C6O6W", "surface": "dried amorphous SiO₂, with strained, exposed Si and 1.4 free OH per nm²", "series": ["Adsorption of compounds of W on dried amorphous SiO₂, with strained, exposed Si and 1.4 free OH per nm², changing the ligands", "Adsorption of W(CO)6 on amorphous SiO₂, changing how the surface is ended"], "definition": "The energy of the slab with one adsorbate, less those of the relaxed clean slab and the free adsorbate, so that a negative one means binding. It has no zero-point, thermal or spin–orbit term.", "method": "Plane-wave PAW DFT, with a dipole correction and Gaussian smearing of 0.01 eV, extrapolated to none. r²SCAN+rVV10 relaxed the slabs at a cutoff of 570 eV with the Γ point. rev-vdW-DF2, RPBE-D3, HSE06-D3 and ωB97M-V are self-consistent single points on those structures, at 510 eV (570 for ωB97M-V). D3 is the dftd3 library's, with zero damping for RPBE and Becke–Johnson damping for HSE06. The free adsorbate is in a box, at Γ, relaxed from a conformer that the learned potential OrbMol chose. The DFT code's cutoffs are the middle of a smooth edge, and its single points have its search for lower electronic states. The slab's runs have no spin, and that with the adsorbate was tested for a magnetic state.", "slab": "The slab was cut from a glass that the learned potential PET-MAD-S 1.6 quenched from the melt, and that r²SCAN+rVV10 relaxed to zero stress. Its lower part is held, and the cut bonds there are capped with H or OH. That potential chose which silanols to condense, and annealed the top, and r²SCAN+rVV10 then chose among several forms. Its cell has 58 O, 29 Si and 8 H, and one adsorbate on one side, which is 0.69 per nm².", "search": "The learned potential PET-MAD with D3 and another learned potential proposed poses from 240 starts and 56 further moves. DFT took a few steps in 10 trials, and went on to relax 4. The search was for the whole molecule, and didn't look for its reactions, whose products may lie much lower. Starts were put in contact, so a barrier may lie between the gas and a structure here.", "known_errors": "Against 14 measured energies of small molecules on hydroxylated silica, r²SCAN+rVV10 failed our check. It missed them by 0.51 eV on average (95% of their mean), mostly binding too strongly, and changes between like cases by 0.30 eV (326%). The other methods' errors in the energies were 83% in rev-vdW-DF2, 78% in RPBE-D3, 101% in HSE06-D3 and 93% in ωB97M-V. All but one of those cases set a powder against the best site of a small patch of glass, which has deep hollows and strained Si. They leave out additions across a Si–O bond, by a rule made after the first results. On quartz, the one crystal, r²SCAN+rVV10's error was 5%. None of those adsorbates had W. In 76 adsorptions of molecules on silicon and, less often, its oxide and nitride, mostly weak ones, the mean differences from our values corrected to CCSD(T) were 8% (0.05 eV) for r²SCAN+rVV10, 10% for rev-vdW-DF2, 12% for ωB97M-V, 15% for RPBE-D3 and 17% for HSE06-D3. In 70 random cases, two searches that were at least as thorough as this one differed by over 0.05 eV in five (by up to 1.2 eV, or about 50%), and in a sixth only one of them found a minimum with the molecule whole. So a lower structure is missed in a few per cent or more. In 25 cases, 1.3 to 2 times the area moved the energy by 0.02 eV on average (1%), and 0.19 at most. In 27 cases on nine crystalline faces, a slab half as thick again moved it by 0.01 eV on average (1%) and 0.08 at most, but on rutile TiO₂(110) the thickness moved it by up to 0.3 eV (12%). ", "notes": ["This is one patch of 1.5 nm² of one glass, whose sites differ from each other and from other patches'. It has strained small rings, and hollows about 5 Å deep. Its two silanols are a vicinal pair, with no hydrogen bond. One top Si is strongly flattened, and may be unusually reactive.", "The energies here count from a higher, metastable form."], "adsorption_energy_eV": {"r²SCAN+rVV10": -0.68, "rev-vdW-DF2": -0.52, "RPBE-D3": -0.6, "HSE06-D3": -0.8, "ωB97M-V": -0.72}, "agreement": "The 5 functionals agree on the sign. They span 0.28 eV, or 41% of r²SCAN+rVV10's value.", "log10_of_the_desorption_rate_per_s": {"about": "Only an estimate, which takes the binding energy for the barrier. Its prefactor of 1e16 per second is assumed, and could be off by two or three powers of ten. Each 0.1 eV of error in the energy is about another, and r²SCAN+rVV10 mostly binds too strongly, so the true rate is probably higher, and may lie outside the range. A reaction may come first.", "150 °C": {"r²SCAN+rVV10": 8, "range_over_the_functionals": [6, 10]}, "300 °C": {"r²SCAN+rVV10": 10, "range_over_the_functionals": [9, 11]}}, "in_r²SCAN+rVV10": {"geometry": {"about": "A bond here is a distance within 0.4 Å of the sum of two covalent radii, or 0.3 Å with H.", "binding": "No atom of it is within bonding distance of the surface, and it has no ordinary hydrogen bond.", "pair_that_comes_nearest_to_a_bond_ang": {"adsorbate O to surface Si": 3.13}, "height_of_its_lowest_O_over_the_outermost_O_ang": -1.85, "largest_move_in_the_slab_but_for_H_ang": {"O": 0.15}, "shortest_distance_to_its_periodic_images_ang": 6.36}, "parts_of_the_energy_eV": {"straining_the_slab": 0.02, "straining_the_adsorbate": 0.05, "between_its_periodic_images_without_the_slab": 0.0, "joining_the_two_in_those_shapes": -0.75}, "rVV10's_term_within_the_whole_eV": -0.51, "bader_charges_e": {"net_on_the_adsorbate's_atoms": -0.01}, "dipole_of_the_free_adsorbate_debye": 0.0, "shift_of_the_vacuum_level_on_adsorption_eV": 0.07, "other_relaxed_structures": [{"binding": "No atom of it is within bonding distance of the surface. It accepts 1 hydrogen bond. Within the slab 1 Si–O bond formed.", "energy_from_the_same_zero_eV": -0.58}], "structure": {"about": "In Å, from the slab's nearest atom, with z along the outward normal.", "cell_ang": [[12.048, 0.0, 0.0], [-0.184, 12.041, 0.0], [0.0, 0.0, 31.0]], "adsorbate": ["W 4.06 -0.49 0.78", "C 4.73 -2.40 1.11", "O 5.06 -3.46 1.39", "C 3.07 -0.61 2.56", "O 2.49 -0.65 3.54", "C 2.46 -1.31 -0.18", "O 1.59 -1.83 -0.72", "C 5.77 0.19 1.70", "O 6.73 0.52 2.22", "C 4.89 -0.20 -1.08", "O 5.29 0.03 -2.12", "C 3.39 1.44 0.68", "O 3.05 2.53 0.70"], "nearest_atoms_of_the_slab": ["H 0.00 0.00 0.00", "O 7.71 -1.51 -2.83", "O 0.43 0.85 -0.08", "O 6.72 -2.89 -1.05", "O 0.48 3.36 -0.67", "O 2.37 2.83 -2.31", "Si 1.64 4.12 -1.60", "O 2.91 5.10 -1.16", "O 5.49 -5.33 -1.17", "O 7.57 2.12 -0.48", "O 2.55 -2.53 -3.80", "O 2.22 0.16 -3.32", "O 8.30 -0.30 -0.74", "Si 8.01 -1.83 -1.27", "O 4.53 2.66 -4.35", "O 8.49 1.41 -2.90", "Si 1.81 -1.14 -4.25", "Si 8.66 1.23 -1.28", "Si 6.71 -4.39 -1.75", "O 0.21 -1.31 -4.13", "O -1.41 -2.87 -2.70", "Si -0.26 1.93 -1.07"]}}, "orbital_levels_from_the_vacuum_eV": {"about": "A thin slab's edges differ from a thick crystal's, and may be those of either face. An empty level within 1.2 eV of the vacuum is left out.", "r²SCAN+rVV10": {"clean_slab_over_the_whole_zone": {"highest_filled": -8.0, "lowest_empty": -2.19}, "free_adsorbate": {"highest_filled": -6.6, "lowest_empty": -2.74}, "with_the_adsorbate_on_the_mesh": {"highest_filled": -6.49, "lowest_empty": -2.76, "shares_of_those_on_the_adsorbate": [0.99, 0.98]}}, "HSE06": {"clean_slab_over_the_whole_zone": {"highest_filled": -8.93, "lowest_empty": -2.01}, "free_adsorbate": {"highest_filled": -6.92, "lowest_empty": -2.38}, "with_the_adsorbate_on_the_mesh": {"highest_filled": -6.79, "lowest_empty": -2.37, "shares_of_those_on_the_adsorbate": [0.99, 0.98]}}}, "runs_below": "They are those on the slab with its adsorbate, and any that ran out of memory. The references' had like inputs, and are left out with their warnings. The first steps were stopped after six on purpose, which the DFT code can call a failure.", "run_times": ["relaxations with a learned potential, and not DFT (108 atoms): 55 s on one shared H100.", "search for poses with the learned potential PET-MAD-S 1.6.0 and D3 (108 atoms): 1,139 s on 16 vCPUs (Intel Xeon).", "r²SCAN+rVV10 first steps from several poses in the DFT code, 3 runs (108 atoms): 141 to 290 s each on 8 vCPUs (AMD EPYC).", "r²SCAN+rVV10 relaxation, 4 runs (108 atoms): 32 to 524 s each on 8 vCPUs (AMD EPYC, Intel Xeon).", "r²SCAN+rVV10 single point, 3 runs (108 atoms): 145 to 179 s each on 8 vCPUs (AMD EPYC).", "rev-vdW-DF2 and RPBE single points (108 atoms): 43 s on 8 vCPUs (Intel Xeon).", "HSE06 single point (108 atoms): 569 s on 8 vCPUs (Intel Xeon).", "run in the DFT code that needed more memory: 719 s on 8 vCPUs (Intel Xeon).", "ωB97M-V single point (108 atoms): 537 s on 16 vCPUs (AMD EPYC)."]}